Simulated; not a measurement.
{"formula": "C12H10CdN2O8", "space_group": "P2/c", "property": "Bader charges", "method": {"name": "r²SCAN+rVV10, with Bader's analysis of the density", "program": "our DFT code", "known_error": "In our tests on over 100 crystals, our DFT code's and VASP's mean charges of an element differed by 0.01 e in the median, and by about 0.3 e at most, in perchlorates, where our DFT code's match a calculation with all the electrons."}, "notes": ["Sites are numbered by element in the order of the structure's list, and are given only where an element's atoms differ by 0.05 e or more.", "A Bader charge is not an oxidation state: in a salt it's usually smaller, and in an alloy it also counts how the atoms share the space.", "Our own script averages the atoms' charges, and gives any maximum of the density on a bond between two like atoms of a non-metal or metalloid to those atoms.", "The remaining notes are on the crystal's structure and ground state.", "The gap in r²SCAN+rVV10 is typically 20 to 30% too narrow, by our tests."], "structure": {"cell": {"a": 8.299, "b": 7.274, "c": 10.585, "beta": 93.49}, "sites": [["N", "4g", 0.3508, 0.131, 0.1302], ["H", "4g", 0.0816, 0.2535, 0.5337], ["H", "4g", 0.1197, 0.1005, 0.6403], ["H", "4g", 0.2014, 0.071, 0.9725], ["H", "4g", 0.3559, 0.3565, 0.5916], ["H", "4g", 0.3853, 0.2082, 0.8222], ["Cd", "2e", 0, 0.5786, 0.25], ["C", "4g", 0.2555, 0.3874, 0.3465], ["C", "4g", 0.3155, 0.1327, 0.0033], ["C", "4g", 0.4042, 0.2921, 0.3996], ["C", "4g", 0.4191, 0.2116, 0.9226], ["C", "4g", 0.4377, 0.2908, 0.5297], ["C", "4g", 0.488, 0.2137, 0.1806], ["O", "4g", 0.0405, 0.1951, 0.6095], ["O", "4g", 0.1315, 0.388, 0.41], ["O", "4g", 0.253, 0.0512, 0.2042], ["O", "4g", 0.2604, 0.4717, 0.2428]], "relaxed_in": "r²SCAN+rVV10", "starting_structure": "a measured one from the Crystallography Open Database"}, "values": {"mean_charges_e": {"N": -0.68, "H": 0.34, "Cd": 1.38, "C": 0.45, "O": -1.1}, "charges_of_unlike_sites_e": {"H1": 0.64, "H2": 0.64, "H3": 0.17, "H4": 0.14, "H5": 0.11, "C1": 1.74, "C2": 0.41, "C3": 0.03, "C4": 0.02, "C5": -0.01, "C6": 0.49, "O1": -1.26, "O2": -1.25, "O3": -0.63, "O4": -1.24}, "mean_basin_volumes_Å3": {"N": 8.9, "H": 3.9, "Cd": 16.5, "C": 8.6, "O": 17.0}}, "ground_state": {"method": "r²SCAN+rVV10", "program": "our DFT code", "energy_above_hull_meV_per_atom": 294, "magnetic_order": "none"}, "notes_on_the_results": {"notes": ["The basins leave out 2% of the cell, where the density is under 0.001 electrons per bohr³.", "The remaining notes are on the crystal's structure and ground state.", "Its volume ends 6% smaller than in the measured structure from which it began. The calculation leaves out thermal and zero-point expansion."]}, "run_times": {"this_property": ["Our DFT code, r²SCAN+rVV10 single point with Bader charges (66 atoms, 75 k-points): 29 s on 16 vCPUs (AMD EPYC)."]}}